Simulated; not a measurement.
{"formula": "Bi2Te2O5(TeO3)2", "space_group": "P2_1/c", "property": "surface energy and band edges", "of": {"face": "(0 1 1)", "termination": "O, with BiTeO at 0.22 Å, O at 0.46 Å and TeO at 0.62 Å beneath it as cut"}, "method": {"name": "r²SCAN on a slab, with HSE06 for the band edges that are marked so", "program": "dft", "known_error": "In our tests on ten faces, ionisation energies were on average 0.4 eV off in HSE06 and 0.8 in r²SCAN, and up to 1.1 and 1.7 too low (MgO), and seven faces' affinities 0.3 and 0.4 eV off on average, and up to 0.9 and 1.2; the surface energy is untested."}, "notes": ["The band edges are the crystal's own, and leave out the face's states in the gap.", "The cut parts a slightly buckled plane of atoms, and a face that ends in the whole plane can have very different values.", "The cut breaks 6.9 Bi–O (2.25 to 2.51 Å) and 1.4 Te–O (1.91 Å) bonds per nm², besides 1.4 Bi–O (2.86 Å) contacts, for the two new faces together.", "The slab is bare and stoichiometric. A learned potential (PET-OMat) chose its cut and starting positions, from which r²SCAN relaxed it, with its middle held. A reconstruction may have been missed.", "The remaining notes are on the crystal's structure and ground state.", "Without spin–orbit coupling, the gap in r²SCAN of a compound of Pb, Bi or Po can be far wider than the real one, as it is in PbTe and Bi₂Te₃.", "With spin–orbit coupling a gap in r²SCAN is usually too narrow, so it needn't be nearer the real one than the gap without."], "caution": "Some of these results are doubtful; see the notes after them.", "structure": {"cell": {"a": 7.019, "b": 8.015, "c": 19.64, "beta": 105.76}, "sites": [["Bi", "4e", 0.143, 0.1183, 0.0778], ["Bi", "4e", 0.347, 0.6106, 0.915], ["Te", "4e", 0.0351, 0.1643, 0.2542], ["Te", "4e", 0.1827, 0.6431, 0.0722], ["Te", "4e", 0.3395, 0.1197, 0.926], ["Te", "4e", 0.4874, 0.0846, 0.7424], ["O", "4e", 0.0571, 0.6762, 0.9702], ["O", "4e", 0.0637, 0.6466, 0.3444], ["O", "4e", 0.0991, 0.0717, 0.958], ["O", "4e", 0.2062, 0.5226, 0.7666], ["O", "4e", 0.2077, 0.154, 0.7493], ["O", "4e", 0.2439, 0.169, 0.3925], ["O", "4e", 0.321, 0.6544, 0.5836], ["O", "4e", 0.3673, 0.519, 0.0373], ["O", "4e", 0.3856, 0.6033, 0.1885], ["O", "4e", 0.4616, 0.1724, 0.0218], ["O", "4e", 0.4765, 0.224, 0.6649]], "relaxed_in": "r²SCAN", "starting_structure": "a measured one from the Crystallography Open Database", "slab": {"atoms": 204, "thickness_A": 22.1, "surface_cell": {"a": 7.02, "b": 20.6, "gamma": 94.7}}}, "values": {"surface_energy_J_per_m2": 0.47, "ionisation_energy_eV": 5.81, "electron_affinity_eV": 2.49, "ionisation_energy_hse06_eV": 6.29, "electron_affinity_hse06_eV": 2.22, "gap_at_face_eV": 2.96, "empty_surface_states_below_conduction_bottom_eV": 0.35, "tensile_surface_stress_averaged_over_directions_N_per_m": 0.4, "outer_atoms_move_out_from_slab_middle_A": {"O": -0.42}}, "ground_state": {"method": "r²SCAN", "program": "dft", "energy_above_hull_meV_per_atom": 0, "magnetic_order": "none"}, "notes_on_the_results": {"notes": ["Relaxing forms new Te–O bonds of 1.98 Å in place of severed ones.", "It moves Te atoms by up to 1.3 Å, so the values are of a face that has rearranged, and may no longer end as it was cut.", "The surface stress isn't converged with thickness: a thinner slab gives 0.6 N/m.", "The values leave out spin–orbit coupling, which takes the crystal's gap from 3.32 to 3.05 eV, and can move both band edges.", "Another cut of this face, which the learned potential puts about as low or lower, wasn't calculated to the end or failed a check.", "The remaining notes are on the crystal's structure and ground state.", "The ground state's band edges weren't searched for again with spin–orbit coupling, so its gap with that may be too wide."]}, "run_times": {"this_property": ["The learned potential PET-OMat, first guess at the structure, which DFT may not use (68 atoms): 16 s on 4 vCPUs (AMD EPYC).", "The learned potential PET-OMat, screening and relaxations of candidate slabs, 6 runs: from 8 s (at most 128 atoms) to 13 min (at most 200 atoms, 9 faces) on 16 vCPUs, summing to 28 min.", "r²SCAN relaxation in a fixed cell, 9 runs (cell with vacuum): from 1.9 min (136 atoms, 3 k-points, 9 steps) to 5.2 min (136 atoms, 6 k-points, 9 steps) on 16 vCPUs (AMD EPYC), summing to 34 min.", "r²SCAN single point, 14 runs: from 16 s (68 atoms, 12 k-points) to 3.4 min (204 atoms, 6 k-points, cell with vacuum) on 16 vCPUs (AMD EPYC), summing to 16 min.", "r²SCAN single point with band energies, 6 runs: from 16 s (68 atoms, 9 k-points, bands at 1 k-point) to 6.7 min (204 atoms, 6 k-points, bands at 11 k-points, cell with vacuum) on 16 vCPUs (AMD EPYC), summing to 22 min.", "HSE06 single point with band energies (68 atoms, 4 k-points, bands at 3 k-points): 75 s on 32 vCPUs (AMD EPYC).", "HSE06 single point (68 atoms, 4 k-points, cell with vacuum): 1.8 min on 16 vCPUs (AMD EPYC).", "HSE06 single point (136 atoms, 2 k-points, cell with vacuum): 90 min on 32 vCPUs (AMD EPYC).", "Together these used 76 vCPU-hours.", "These runs were for 5 cuts of its faces together."]}}